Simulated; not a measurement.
{"formula": "Ba3Se2S", "space_group": "C2/c", "property": "spin–orbit splittings at the band edges", "method": {"name": "r²SCAN with spin–orbit coupling", "program": "dft", "known_error": "In our tests on 11 semiconductors with no atom heavier than tellurium, r²SCAN's split-off energies were typically 5% under the measured ones (in Carrier and Wei, arXiv:cond-mat/0403409), while its gaps are usually too narrow, and its spin splittings have had only one test against measurement (Sakano et al., arXiv:1205.3005)."}, "notes": ["The bands, and so the gap, were made self-consistent with spin–orbit coupling, with no atom moved.", "The crystal has an inversion, which with time reversal keeps every level twofold, so no band's spins are split.", "Coordinates of k are in the reciprocal axes of the conventional cell.", "The remaining notes are on the crystal's structure and ground state.", "The gap in r²SCAN+rVV10 is typically 20 to 30% too narrow, by our tests."], "structure": {"cell": {"a": 8.008, "b": 13.87, "c": 8.002, "beta": 109.45}, "sites": [["Ba", "4c", 0.25, 0.25, 0], ["Ba", "8f", 0.2422, 0.0808, 0.5011], ["Se", "4e", 0, 0.2512, 0.25], ["Se", "4e", 0, 0.5832, 0.25], ["S", "4e", 0, 0.916, 0.25]], "relaxed_in": "r²SCAN+rVV10", "starting_structure": "a calculated one from the Alexandria database"}, "values": {"r²SCAN_gap_without_the_coupling_eV": 2.39, "r²SCAN_gap_with_the_coupling_eV": 2.28, "valence_top_at": "Γ", "conduction_bottom_at": "zone-boundary point k = (0, 1, 0)", "valence_split_off_energy_eV": 0.34, "valence_spin_splitting_meV": 0, "valence_spin_splitting_coefficient_α_eV_Å": 0, "conduction_spin_splitting_meV": 0, "conduction_spin_splitting_coefficient_α_eV_Å": 0}, "ground_state": {"method": "r²SCAN+rVV10", "program": "dft", "energy_above_hull_meV_per_atom": 6, "magnetic_order": "none"}, "notes_on_the_results": {"notes": ["Without the coupling, the valence edge at Γ has three levels within 24 meV. With it, the second pair of levels there lies 17 meV lower than the first, and the third 349 meV lower. That fits one threefold level which the crystal field has split, with a split-off energy of 340 meV, though the levels' orbitals weren't examined.", "Without the coupling, the conduction edge isn't a threefold level that lies clear of the other bands, so it gets no split-off energy."]}, "run_times": {"this_property": ["r²SCAN single point, 2 runs (12 atoms): 20 s (3×3×3 k-mesh) and 34 s (96 k-points) on 4 vCPUs (Intel Xeon).", "r²SCAN single point with band energies, 2 runs (12 atoms, 3×3×3 k-mesh): 13 s (bands at 47 k-points) and 26 s (bands at 75 k-points) on 16 vCPUs (Intel Xeon).", "r²SCAN single point with band energies (12 atoms, 3×3×3 k-mesh, bands at 17 k-points): 26 s on 4 vCPUs (Intel Xeon).", "r²SCAN+SOC single point with band energies (12 atoms, 3×3×3 k-mesh, with a search for the band edges over many further k-points): 38 s on 16 vCPUs (Intel Xeon).", "Together these used 26 vCPU-minutes."]}}